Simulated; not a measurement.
{"formula": "TlSmTe2", "space_group": "R-3m", "property": "infrared spectrum", "method": {"name": "r²SCAN+rVV10, from the harmonic vibrations at Γ and the Born charges, with the response to a field in r²SCAN", "program": "our DFT code", "known_error": "In our tests of r²SCAN on 200 measured infrared and Raman lines of 41 crystals, half of the frequencies were within 1.6% and nine in ten within 7%, soft ones worst, but no intensity was compared with a measurement; none of those tests used our PAW files with 4f in the core."}, "notes": ["By symmetry, the optical modes are A1g + Eg, seen in Raman spectra alone; and 2A2u + 2Eu, seen in infrared spectra alone.", "Only a few kinds of bond are examined in naming a mode's motion, so it may also stretch others.", "The lines are at their harmonic, transverse frequencies. Stability away from Γ wasn't calculated. Intensities are areas, averaged over directions and for a mole of the formula as it's written. A relative one has the largest as 100, and is null where symmetry forbids the line. Brackets give the direction of the field that is absorbed. Only the main shares of the kinetic energy are given.", "The values leave out spin–orbit coupling.", "The remaining notes are on the crystal's structure and ground state.", "Sm is calculated as trivalent, with its 4f electrons held in the core, so their moment and levels are left out. Its PAW file is pslibrary's, regenerated with an added f projector that was set by agreement with VASP.", "Sm's empty 4f level may really lie below the conduction band, and narrow the gap.", "Without spin–orbit coupling, a narrow gap in r²SCAN+rVV10 of a compound of Sb, Te, Hg or Tl can be too wide as well as too narrow.", "With spin–orbit coupling a gap in r²SCAN+rVV10 is usually too narrow, so it needn't be nearer the real one than the gap without.", "The ground state's values with spin–orbit coupling are our DFT code's without it, plus the changes that VASP finds in r²SCAN, since our DFT code can't add it with our PAW files that hold 4f electrons in the core."], "caution": "The crystal's structure or ground state is in some doubt; see the notes after the results.", "structure": {"cell": {"a": 4.476, "c": 24.247}, "sites": [["Tl", "3a", 0, 0, 0], ["Sm", "3b", 0, 0, 0.5], ["Te", "6c", 0, 0, 0.2401]], "relaxed_in": "r²SCAN+rVV10", "starting_structure": "a calculated one from the Materials Project"}, "values": {"infrared_active_lines": 4, "strongest_line_cm-1": 105, "its_intensity_km_per_mol": 553, "total_intensity_km_per_mol": 801, "highest_polar_longitudinal_frequency_cm-1": 161, "lines": [{"frequency_cm-1": 45, "symmetry": "Eu (⊥ c)", "relative_intensity": 4, "raman_active": false, "kinetic_energy": "Tl 66%, Sm 18%, Te 16%"}, {"frequency_cm-1": 62, "symmetry": "A2u (∥ c)", "relative_intensity": 21, "raman_active": false, "kinetic_energy": "Tl 64%, Te 31%"}, {"frequency_cm-1": 96, "symmetry": "Eg", "relative_intensity": null, "raman_active": true, "kinetic_energy": "Te 100%"}, {"frequency_cm-1": 105, "symmetry": "Eu (⊥ c)", "relative_intensity": 100, "raman_active": false, "kinetic_energy": "Sm 57%, Te 42%", "motion": "stretches Sm–Te"}, {"frequency_cm-1": 117, "symmetry": "A1g", "relative_intensity": null, "raman_active": true, "kinetic_energy": "Te 100%"}, {"frequency_cm-1": 143, "symmetry": "A2u (∥ c)", "relative_intensity": 21, "raman_active": false, "kinetic_energy": "Sm 71%, Te 27%", "motion": "stretches Sm–Te"}]}, "ground_state": {"method": "r²SCAN+rVV10", "program": "our DFT code", "energy_above_hull_meV_per_atom": 0, "magnetic_order_without_4f_moments": "none"}, "notes_on_the_results": {"notes": ["The Born charges, as means over directions and each element's atoms, are 2.26 for Tl, 3.83 for Sm and −3.04 for Te. A line's dipole needn't follow from the mean Born charges, since their principal values run from 1.78 to 3.20 for Tl and from 2.69 to 4.40 for Sm.", "The remaining notes are on the crystal's structure and ground state.", "The ground state's band edges weren't searched for again with spin–orbit coupling, so its gap with that may be too wide."]}, "run_times": {"this_property": ["Our DFT code, r²SCAN+rVV10 finite-difference Γ-point phonons with their ground state (4 atoms, 196 k-points): 53 s on 16 vCPUs (AMD EPYC).", "Our DFT code, r²SCAN DFPT permittivity and Born charges with their ground state (4 atoms, 196 k-points, 256-point k-mesh for the field's response in a reduced basis, 2,160-point k-mesh for the sum of the electric susceptibility): 2.7 min on 4 vCPUs (AMD EPYC).", "Together these used 25 vCPU-minutes."]}}